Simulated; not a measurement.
{"series": "Selective deposition: Ti(NMe₂)₄ [tetrakis(dimethylamido)titanium], after each inhibitor, on two surfaces. The first is bare Ru(0001), and the second is amorphous Si₃N₄ with 4.3 NH₂ and 4.3 NH per nm²", "what_changes": "the inhibitor", "about": "These values are gathered from the members' own records, and the series may have further members that aren't given here. A pair of members is compared in the methods that have both. The methods disagree on it if two put it in opposite orders, each by more than any stated margin, and it's otherwise too close to tell if one is within that margin. Signs are counted likewise. A percentage is null where the mean size is within the margin. Agreement between methods doesn't show that they're right.", "quantities": [{"quantity": "the inhibitor's binding energy on the first clean surface less that on the second, in eV, which is negative where the first binds it more strongly", "methods_and_checks": ["Plane-wave PAW DFT, on periodic slabs. Learned potentials quenched any glass and proposed the poses and paths, and r²SCAN+rVV10 refined the lowest, so it gives the structures, bond lengths and charges. The other functionals' energies are single points on those structures, with hybrids only where the slab has a gap. A lower pose or path may exist, and only a few sorts of first reaction were searched. This method's transition states missed our check against measurements: r²SCAN+rVV10 put 18 of 19, mostly of small molecules on silicon and metals, lower against the gas than experiments do, and was off by 0.38 eV on average (76% of their mean size, or 3.7 decades in a rate at 250 °C), and rev-vdW-DF2 by 0.30 eV (59%). A second check judged r²SCAN+rVV10's mean errors by pass marks that we fixed beforehand. Its measurements are mostly of small molecules, and its desorptions mostly of weakly bound ones, near 200 K. The 55 free-energy barriers to desorption from metals were 22% off, mostly too high, which passes, but is no better than guessing one value for all (rev-vdW-DF2 was 30% off, mostly too low, and misses). Without Au and Ag r²SCAN+rVV10's error is 32%, which would miss. The 31 on bare oxides and graphite were 18% off, which passes (rev-vdW-DF2 was 29% off, and misses). The 20 prefactors of desorption were 1.5 decades off, mostly too high, which only just passes, but is no better than guessing one value for all. The 16 free-energy barriers to a first reaction on metals were 26% off, mostly too low, which misses (rev-vdW-DF2 was 26% off, mostly too low, and misses). The 14 free-energy barriers to a layer's decomposition on metals were 51% off, mostly too high, which misses, and is no better than guessing one value for all (rev-vdW-DF2 was 50% off, and misses). The worst was four times too high, in a perfect layer that left its fragments no free site, and 3 more layers gave no value. The 10 chances that a precursor reacts at a collision were 4.2 decades off, too high in 8, which misses, and is no better than guessing one value for all (rev-vdW-DF2 was 4.0 decades off, too high in 8, and misses). About half of those references are our estimates from the dose that saturates a face, whereas the calculation is for its best site. The 12 chances that H₂ or CH₄ reacts at a collision with a metal were 1.6 decades off, too high in 12, which passes (rev-vdW-DF2 was 1.0 decades off, too high in 10, and passes). The 43 full layers' densities were 27% off, which misses. On metals the outcome was right for 42 of 43 molecules that react on heating, and 18 of 27 that leave whole, which misses. Another 5 of its slowest cases hadn't ended. No rate was checked for a precursor of Mo, Ru or Hf, on a native oxide, or for any precursor on a layer. These are calculated steps on ideal slabs, and no forecast of whether or where a film grows, even where the methods agree. A rule that we built on such steps called 22 of 50 published cases of selective deposition rightly (44%), where always saying “no selectivity” gets 25."], "members": [{"member": "BuSH [butanethiol]", "r²SCAN+rVV10": -1.31, "rev-vdW-DF2": -1.06, "optB88-vdW": -0.84}, {"member": "Hacac [acetylacetone (enol)]", "r²SCAN+rVV10": -1.45, "rev-vdW-DF2": -1.0, "optB88-vdW": -0.68}, {"member": "SiMe₂(NMe₂)₂ [bis(dimethylamino)dimethylsilane]", "r²SCAN+rVV10": -1.32, "rev-vdW-DF2": -0.97, "optB88-vdW": -0.74}, {"member": "SiMe₃(NMe₂) [(dimethylamino)trimethylsilane]", "r²SCAN+rVV10": -0.74, "rev-vdW-DF2": -0.47, "optB88-vdW": -0.3}, {"member": "aniline", "r²SCAN+rVV10": -2.59, "rev-vdW-DF2": -2.21, "optB88-vdW": -1.77}]}]}